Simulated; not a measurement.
{"formula": "La6P3SeS2", "space_group": "C2/m", "property": "surface energy and work function", "of": {"face": "(1 1 -2)", "termination": "La6P3SeS2, with La6P3SeS2 at 3.00 Å beneath it as cut"}, "method": {"name": "r²SCAN+rVV10 on a slab", "program": "dft", "known_error": "In our r²SCAN tests, work functions were 0.2 eV too low on average and up to 0.7 (37 faces of 16 crystals), and five elements' mean surface energies within 21% of measurement; compounds' are untested."}, "notes": ["The surface stress is rough: in our test on one face of a metal, it went from 0.8 to 1.9 N/m with the mesh and the thickness.", "The cut breaks 5.6 La–P (2.94 to 2.98 Å), 3.7 La–S (3.02 Å) and 1.9 La–Se (3.06 Å) bonds per nm², for the two new faces together.", "The slab is bare and stoichiometric. A learned potential (PET-OMat) chose its cut and starting positions, from which r²SCAN+rVV10 relaxed it. A reconstruction may have been missed, and no other thickness was tried."], "values": {"surface_energy_J_per_m2": 0.81, "work_function_eV": 2.54, "tensile_surface_stress_averaged_over_directions_N_per_m": 1.1, "outer_atoms_move_out_from_slab_middle_A": {"La": -0.13, "P": 0.01, "S": 0.0, "Se": 0.17}}, "structure": {"cell": {"a": 18.493, "b": 4.233, "c": 8.491, "beta": 103.37}, "sites": [["La", "4i", 0.1655, 0, 0.0864], ["La", "4i", 0.1705, 0, 0.5814], ["La", "4i", 0.499, 0, 0.7598], ["P", "2a", 0, 0, 0], ["P", "4i", 0.3339, 0, 0.6673], ["Se", "2c", 0, 0, 0.5], ["S", "4i", 0.3328, 0, 0.1663]], "relaxed_in": "r²SCAN+rVV10", "starting_structure": "a calculated one from the Alexandria database", "slab": {"atoms": 48, "thickness_A": 12.0, "surface_cell": {"a": 9.49, "b": 11.99, "gamma": 71.5}}}, "ground_state": {"method": "r²SCAN+rVV10", "program": "dft", "energy_above_hull_meV_per_atom": 3, "magnetic_order": "none"}, "run_times": {"this_property": ["The learned potential PET-OMat, first guess at the structure, which DFT may not use (12 atoms): 9 s on 4 vCPUs (Intel Xeon).", "The learned potential PET-OMat, screening and relaxations of candidate slabs, 3 runs (at most 112 atoms): from 25 s (1 face) to 4.3 min (17 faces) on 16 vCPUs, summing to 5.4 min.", "r²SCAN+rVV10 relaxation in a fixed cell, 5 runs (cell with vacuum): from 25 s (24 atoms, 45 k-points, 5 steps) to 1.9 min (48 atoms, 16 k-points, 4 steps) on 16 vCPUs, summing to 6.0 min.", "r²SCAN+rVV10 single point, 9 runs: from 34 s (24 atoms, 91 k-points, cell with vacuum) to 3.1 min (48 atoms, 30 k-points, cell with vacuum) on 16 vCPUs, summing to 16 min.", "Together these used 7.4 vCPU-hours.", "These runs were for 5 cuts of its faces together."]}}